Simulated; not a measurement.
{"formula": "CsSbPo2", "space_group": "P2_1/c", "property": "point defect", "of": {"defect": "interstitial H"}, "method": {"name": "r²SCAN+rVV10 supercell at one k-point, searched from several starting structures in PBEsol, corrected for its size, and set against HSE06's band edges", "program": "VASP 6.6.1, with our DFT code for the band edges and the permittivity, and pydefect 0.10.1 for the correction", "known_error": "Hydrogen's levels were 0.07 eV from measured ones on average in eight semiconductors; formation energies were 0.5 eV off for Schottky and Frenkel pairs, nearly all in halides, and a like calculation of neutral oxygen vacancies was 0.8 eV off."}, "notes": ["Charges from +1 to −1 were calculated, in a supercell of 48 atoms whose images lie 11.1 Å apart. There, at one mean-value k-point, away from Γ, VASP relaxed twelve defect structures with PBEsol, and then, with r²SCAN+rVV10, the best at each charge that the defect held. A relaxation stops, often at its first step in the second functional, once it is predicted to gain under 4 meV more in the first or 8 meV in the second, and that gain is counted. One that runs out of steps may have up to 50 meV left. The size correction (after Kumagai and Oba) uses a static permittivity of 10 to 34 by axis.", "H₂ is taken as no richer than at 1000 K and 1 bar, and all else is at 0 K.", "Only its likeliest places were calculated, so a lower one may have been missed. Only the nearest neighbours are listed, so longer bonds may be left out.", "The remaining notes are on the crystal's structure and ground state.", "Rough estimates, from structures that learned potentials relaxed, put some other structures of this formula higher, and DFT didn't calculate them.", "Nearly all the compounds of Po from which the hull is built are copies of like elements' compounds, so a missing competing phase is likelier than usual.", "The ground state's band edges weren't searched for again with spin–orbit coupling, so its gap with that may be too wide. The ground state's two gaps alone don't show whether spin–orbit coupling has inverted the bands.", "Without spin–orbit coupling, the gap in r²SCAN+rVV10 of a compound of Pb, Bi or Po can be far wider than the real one, as it is in PbTe and Bi₂Te₃.", "With spin–orbit coupling a gap in r²SCAN+rVV10 is usually too narrow, unless the bands are inverted, so it needn't be nearer the real one than the gap without."], "values": {"host_band_gap_eV": 0.75, "stable_charges": [1, -1], "transition_levels": [{"charges": "+1/-1", "above_valence_band_eV": 0.47, "below_conduction_band_eV": 0.28}], "formation_energy_with_fermi_level_at_valence_band_top_eV": {"+1": 0.99, "-1": 1.92}, "formation_energy_with_fermi_level_in_mid_gap_eV": 1.36, "growth_for_these_energies": {"favours_the_defect": "most", "chemical_potentials_from_elements_at_0_K_eV": {"H": -0.71}, "in_equilibrium_with": ["H₂ gas at 1000 K and 1 bar"]}}, "structure": {"cell": {"a": 7.769, "b": 11.117, "c": 8.245, "beta": 103.47}, "sites": [["Cs", "4e", 0.1905, 0.0479, 0.2784], ["Sb", "4e", 0.4099, 0.6716, 0.3715], ["Po", "4e", 0.1449, 0.7564, 0.5354], ["Po", "4e", 0.3229, 0.0782, 0.7883]], "relaxed_in": "r²SCAN+rVV10", "starting_structure": "a guess, made by putting other elements into another crystal's structure, with its cell estimated from like compounds, by learned potentials and a fit to DFT's volumes"}, "ground_state": {"method": "r²SCAN+rVV10", "program": "our DFT code", "energy_above_hull_meV_per_atom": 20, "magnetic_order": "none"}, "notes_on_the_results": {"notes": ["Aligned by the mean electrostatic potential, HSE06's valence-band top lies 0.17 eV below r²SCAN+rVV10's, and its conduction-band bottom 0.10 eV above r²SCAN+rVV10's, whose gap is 0.48 eV with the supercell's settings. These values leave out spin–orbit coupling, which narrows the ground state's gap by 0.19 eV. Unless it is said below, a deep level stays put while those edges move, so its depth changes by that edge's shift.", "The level (+1/−1) takes more than one electron at once (negative U), and there the charge 0 lies 0.27 eV higher by a hydrogen-like estimate.", "At a charge of +1, it has 1 Po at 1.87 Å. At a charge of −1, it has 1 Sb at 1.79 Å."]}, "run_times": {"this_property": ["Our DFT code, r²SCAN single point (16 atoms, 12 k-points): 47 s on 4 vCPUs (Intel Xeon).", "Our DFT code, r²SCAN single point (16 atoms, 60 k-points): 35 s on 16 vCPUs (Intel Xeon).", "Our DFT code, r²SCAN single point with band energies, 3 runs (16 atoms, 45 k-points): from 19 s (bands at 4 k-points) to 62 s (bands at 100 k-points) on 16 vCPUs (Intel Xeon), summing to 2.1 min.", "Our DFT code, HSE06 single point with band energies (16 atoms, 20 k-points, bands at 5 k-points): 4.0 min on 32 vCPUs (AMD EPYC).", "Our DFT code, r²SCAN DFPT Γ-point phonons, permittivity and Born charges with their ground state (16 atoms, 60 k-points): 2.4 h on 16 vCPUs (Intel Xeon).", "pydefect, finite-size charge corrections, 15 runs: 2 to 4 s each on 4 vCPUs (AMD EPYC), summing to 39 s.", "Its runs, timed or not, include those on the perfect crystal, and any on an element, but not those behind its hull of competing phases."]}}